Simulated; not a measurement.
{"subject": "Diffusion of La along the coincidence interface of Rh(111) with β-Si3N4(0001)", "series": ["Solutes and the host's own atoms diffusing along the coincidence interface of Rh(111) with β-Si3N4(0001), in which the moving element changes", "Diffusion of La along interfaces of Rh (fcc), in which the liner or cap changes"], "method": "Plane-wave PAW r²SCAN, at a cutoff of 510 eV, with no spin–orbit coupling, zero-point energy, tunnelling or entropy. The periodic cell has 293 sites and one defect, 13.4 Å from its images. Its size is fixed, as are the atoms at its second interface, 10.7 Å away through the Rh and 12.0 Å on the other side. The perfect crystal's cell has 108 sites, and meshes that are about as dense. A learned potential proposed the defect's forms and the hops between them, some of several atoms at once, from 4.4 Å into the Rh, where heights are negative, to 1.0 Å beyond the interface. The guest wasn't tried on the sites of the Si3N4 or inside that, where it may lie lower. An optimiser of ours then relaxed on r²SCAN's forces the forms that might be lowest, and the forms and saddles of the lowest routes, aiming at 0.03 eV/Å, on 2 k-points and with a Gaussian smearing of 0.25 eV. Those runs had no spin. It passed by those of the host's hops that the potential, corrected by the case's DFT results, put about 0.3 eV or more under their route's top. For some lesser hop it found only a path that stays under the route's top, and no saddle. Hops in which atoms pass from site to site in a ring round the cell were left out. Each relaxed hop was traced from end to end, in steps that move no atom by more than about 1 Å, so a short one may have no points but its ends and its top. No frequencies were calculated. Each energy is a single point on 19 k-points, with a search for lower electronic states, extrapolated from a smearing of 0.15 eV. There the program solves a few k-points and interpolates to the rest, and the search's trials take a coarser mesh. The other methods are such single points on r²SCAN's deciding structures, on 19 k-points, scaled to their own volume of Rh: PBEsol (480 eV, lengths × 0.9943) and RPBE (480 eV, lengths × 1.0142). Lengths, charges and moments are r²SCAN's. A route is a chain of hops that carries La on without end, at least partly along the named direction, and its migration barrier is its highest point over that defect's lowest form. A guest and its vacancy or extra atom travel together, within about half the cell's width, so routes on which they part are left out. Each activation energy counts from the lowest state in its own cell, so where the interface binds the mover it can have a higher one than the crystal and still carry more. An activation energy adds the cost of forming that defect from the lowest state of La in the same cell, with the host's atoms taken from or given to the perfect crystal.", "known_errors": "In random cases without a gap, a second search, twice as hard and on another potential, changed the easiest direction's value by 0.03 eV on average (2% of the mean value), and by over 0.1 eV in 4 of 32, and the other direction's by 0.02 eV on average (1% of the mean value), and by over 0.1 eV in 3 of 32. In tests, mostly of metals' grain boundaries, a new search in a cell of about twice the area changed the easiest direction's value by 0.15 eV on average (8% of the mean value), and by over 0.1 eV in 7 of 12, and the other direction's by 0.13 eV on average (6% of the mean value), and by over 0.1 eV in 3 of 11. One ordered boundary or interface at 0 K isn't a real one, which is more disordered and has many routes.", "lab_check": "This sort missed its lab check, of activation energies along wires' interfaces. Differences between liners or caps were off by 0.39 eV, or 128% of their measured size. Real liners and caps are often amorphous, and ours are crystals.", "clean_interface": {"method": "r²SCAN", "surface_cells_of_wire_and_partner": [25, 3], "angle_between_their_shortest_lattice_vectors_deg": 30.0, "wire_strain_percent": 0, "partner_principal_strains_percent": [2.0, 2.0], "wire_thickness_A": 10.7, "partner_thickness_A": 12.0, "wire_atoms_in_a_full_layer": 25, "wire_atoms_added_at_the_interface": 0, "wires_outer_layers": [{"atoms": 25, "spacing_from_the_partners_first_layer_A": 1.95}], "pairs_across_the_interface": {"Rh-N": {"shortest_A": 2.08, "within_2.56_A": {"pairs_per_nm2": 11.5, "mean_A": 2.2}}, "Rh-Si": {"shortest_A": 2.26, "within_3.04_A": {"pairs_per_nm2": 19.2, "mean_A": 2.67}}}, "work_of_separation_J_m2": 2.5, "work_of_parting_one_layer_within_the_wire_J_m2": 3.88, "found_by": "learned potentials' searches over translations and the number of the wire's atoms, with the lowest forms relaxed in r²SCAN. The orientation and termination were chosen, and the interface was kept sharp."}, "doubts": ["Some of these results are doubtful; see the notes after them."], "in_the_perfect_crystal": [{"defect": "La on a site", "searched": {"PET-MAD": {"starts": 5, "forms": 1}, "r²SCAN": {"forms": 1}}, "forms": [{"form": "A", "La": {"neighbours_A": {"Rh": [2.78, 2.78, 2.78, 2.78, 2.78, 2.78, 2.78, 2.78, 2.78, 2.78, 2.78, 2.79]}, "next_atom_beyond_those_A": 3.79, "Voronoi_volume_A3": 15.2, "from_the_nearest_Rh_site_A": 0.0, "Bader_charge_e": 1.2}, "over_the_lowest_form_eV": {"r²SCAN": 0.0}}], "lowest_form_over_the_lowest_state_of_La_here_eV": {"r²SCAN": 0.0, "PBEsol": 0.0, "RPBE": 0.0}}, {"defect": "La in place of Rh, with one Rh vacancy", "searched": {"PET-MAD": {"starts": 20, "forms": 7, "paths": 16}, "r²SCAN": {"forms": 2, "paths": 1}}, "forms": [{"form": "A", "La": {"neighbours_A": {"Rh": [2.53, 2.53, 2.53, 2.53]}, "next_atom_beyond_those_A": 3.05, "Voronoi_volume_A3": 18.4, "from_the_nearest_Rh_site_A": 1.33, "Bader_charge_e": 1.28}, "emptiest_Rh_site_before_it_was_emptied": {"neighbours_A": {"Rh": [2.69, 2.69, 2.69, 2.69, 2.69, 2.69, 2.69, 2.69, 2.69, 2.69, 2.69, 2.69]}, "next_atom_beyond_those_A": 3.8, "Voronoi_volume_A3": 13.7}, "nearest_atom_to_that_site_now_A": 1.36, "La_to_that_A": 1.36, "over_the_lowest_form_eV": {"r²SCAN": 0.0}}, {"form": "B", "La": {"neighbours_A": {"Rh": [2.77, 2.77, 2.78, 2.78, 2.78, 2.79, 2.79, 2.79, 2.79, 2.8, 2.8, 2.81]}, "next_atom_beyond_those_A": 3.76, "Voronoi_volume_A3": 15.3, "from_the_nearest_Rh_site_A": 0.04, "Bader_charge_e": 1.2}, "emptiest_Rh_site_before_it_was_emptied": {"neighbours_A": {"Rh": [2.69, 2.69, 2.69, 2.69, 2.69, 2.69, 2.69, 2.69, 2.69, 2.69, 2.69, 2.69]}, "next_atom_beyond_those_A": 3.8, "Voronoi_volume_A3": 13.7}, "nearest_atom_to_that_site_now_A": 2.56, "La_to_that_A": 4.62, "over_the_lowest_form_eV": {"r²SCAN": 1.11}}], "lowest_form_over_the_lowest_state_of_La_here_eV": {"r²SCAN": 0.64, "PBEsol": 0.9, "RPBE": 0.68}, "main_hops": [{"hop": 1, "between_forms": ["A", "B"], "atoms_that_move_A": [["Rh", 2.54], ["La", 1.33]], "La_at_the_top": {"neighbours_A": {"Rh": [2.64, 2.64, 2.66, 2.71, 2.81, 2.83, 2.94, 2.95, 2.97, 2.98, 3.06, 3.11]}, "next_atom_beyond_those_A": 3.5, "Voronoi_volume_A3": 16.4, "Bader_charge_e": 1.25}, "top_over_its_two_ends_eV": {"r²SCAN": [2.06, 0.95]}, "top_over_the_lowest_form_eV": {"r²SCAN": 2.06}}], "lowest_route_in_any_direction": {"hops_in_a_repeat": 4, "repeat_A": 2.69, "highest_hop": 1, "migration_barrier_eV": {"r²SCAN": 2.06, "PBEsol": 2.16, "RPBE": 1.85}}}, {"defect": "La as an interstitial, or on a site beside an interstitial Rh atom", "not_calculated": "The learned potential put this defect's forms, and any routes that it found, over 1 eV above another's."}], "at_the_interface": [{"defect": "La on a site", "searched": {"PET-MAD": {"starts": 34, "forms": 17}, "r²SCAN": {"forms": 2}}, "forms": [{"form": "A", "La": {"height_A": -0.28, "neighbours_A": {"N": [2.54, 2.57, 2.75], "Rh": [2.68, 2.7, 2.89, 2.91, 3.12, 3.13, 3.17], "Si": [2.96, 3.05]}, "next_atom_beyond_those_A": 3.2, "Voronoi_volume_A3": 16.7, "from_the_nearest_Rh_site_A": 0.85, "Bader_charge_e": 1.55}, "over_the_lowest_form_eV": {"r²SCAN": 0.0}}], "lowest_form_over_the_lowest_state_of_La_here_eV": {"r²SCAN": 0.26, "PBEsol": 0.05, "RPBE": 0.23}}, {"defect": "La in place of Rh, with one Rh vacancy", "searched": {"PET-MAD": {"starts": 292, "forms": 200, "paths": 177}, "r²SCAN": {"forms": 10, "paths": 6}}, "forms": [{"form": "A", "La": {"height_A": -0.38, "neighbours_A": {"N": [2.48, 2.71, 2.8], "Rh": [2.58, 2.85, 2.99, 3.12], "Si": [3.16]}, "next_atom_beyond_those_A": 3.2, "Voronoi_volume_A3": 20.1, "from_the_nearest_Rh_site_A": 1.11, "Bader_charge_e": 1.67}, "emptiest_Rh_site_before_it_was_emptied": {"height_A": -1.03, "neighbours_A": {"Rh": [2.61, 2.64, 2.66, 2.66, 2.69, 2.69, 2.69, 2.71, 2.72], "Si": [2.94], "N": [3.04, 3.05]}, "next_atom_beyond_those_A": 3.53, "Voronoi_volume_A3": 15.2}, "nearest_atom_to_that_site_now_A": 1.94, "La_to_that_A": 1.94, "over_the_lowest_form_eV": {"r²SCAN": 0.0}}, {"form": "B", "La": {"height_A": -0.37, "neighbours_A": {"N": [2.49, 2.7, 2.74], "Rh": [2.56, 2.85, 2.99, 3.14], "Si": [3.04]}, "next_atom_beyond_those_A": 3.36, "Voronoi_volume_A3": 20.1, "from_the_nearest_Rh_site_A": 1.14, "Bader_charge_e": 1.67}, "emptiest_Rh_site_before_it_was_emptied": {"height_A": -1.03, "neighbours_A": {"Rh": [2.61, 2.64, 2.66, 2.66, 2.69, 2.69, 2.69, 2.71, 2.72], "Si": [2.94], "N": [3.04, 3.05]}, "next_atom_beyond_those_A": 3.53, "Voronoi_volume_A3": 15.2}, "nearest_atom_to_that_site_now_A": 1.93, "La_to_that_A": 1.93, "over_the_lowest_form_eV": {"r²SCAN": 0.04}}, {"form": "C", "La": {"height_A": -0.65, "neighbours_A": {"N": [2.24]}, "next_atom_beyond_those_A": 2.73, "Voronoi_volume_A3": 18.4, "from_the_nearest_Rh_site_A": 0.3, "Bader_charge_e": 1.53}, "emptiest_Rh_site_before_it_was_emptied": {"height_A": -0.9, "neighbours_A": {"N": [2.47], "Si": [2.49], "Rh": [2.64, 2.64, 2.67, 2.71, 2.71, 2.73, 2.74, 2.78, 2.81]}, "next_atom_beyond_those_A": 3.33, "Voronoi_volume_A3": 15.0}, "nearest_atom_to_that_site_now_A": 2.53, "La_to_that_A": 2.6, "over_the_lowest_form_eV": {"r²SCAN": 2.03}}, {"form": "D", "La": {"height_A": -0.33, "neighbours_A": {"N": [2.37, 2.82, 3.13], "Rh": [2.69, 2.76, 2.94, 3.03, 3.13], "Si": [2.85]}, "next_atom_beyond_those_A": 3.17, "Voronoi_volume_A3": 18.8, "from_the_nearest_Rh_site_A": 0.67, "Bader_charge_e": 1.61}, "emptiest_Rh_site_before_it_was_emptied": {"height_A": -0.9, "neighbours_A": {"N": [2.08]}, "next_atom_beyond_those_A": 2.64, "Voronoi_volume_A3": 14.3}, "nearest_atom_to_that_site_now_A": 2.31, "La_to_that_A": 2.67, "over_the_lowest_form_eV": {"r²SCAN": 2.49}}, {"form": "E", "La": {"height_A": -0.55, "neighbours_A": {"N": [2.39, 2.93], "Rh": [2.6, 2.62, 2.67, 2.89, 3.04, 3.1]}, "next_atom_beyond_those_A": 3.14, "Voronoi_volume_A3": 17.6, "from_the_nearest_Rh_site_A": 0.58, "Bader_charge_e": 1.46}, "emptiest_Rh_site_before_it_was_emptied": {"height_A": -1.17, "neighbours_A": {"Si": [2.26], "Rh": [2.57, 2.58, 2.63, 2.64, 2.65, 2.67, 2.67, 2.68, 2.88]}, "next_atom_beyond_those_A": 3.03, "Voronoi_volume_A3": 13.5}, "nearest_atom_to_that_site_now_A": 2.01, "La_to_that_A": 2.66, "host_atoms_well_off_their_sites": 1, "over_the_lowest_form_eV": {"r²SCAN": 3.09}}], "lowest_form_over_the_lowest_state_of_La_here_eV": {"r²SCAN": 0.0, "PBEsol": 0.0, "RPBE": 0.0}, "main_hops": [{"hop": 1, "between_forms": ["C", "D"], "atoms_that_move_A": [["La", 2.55]], "La_at_the_top": {"height_A": -0.86, "neighbours_A": {"N": [2.27], "Rh": [2.47, 2.7, 2.73], "Si": [2.89]}, "next_atom_beyond_those_A": 3.02, "Voronoi_volume_A3": 19.9, "Bader_charge_e": 1.51}, "top_over_its_two_ends_eV": {"r²SCAN": [0.63, 0.17]}, "top_over_the_lowest_form_eV": {"r²SCAN": 2.66}}, {"hop": 2, "between_forms": ["E", "one that isn't listed"], "atoms_that_move_A": [["Rh", 2.76]], "Rh_at_the_top": {"height_A": -1.11, "neighbours_A": {"N": [2.19], "Si": [2.3]}, "next_atom_beyond_those_A": 2.62, "Voronoi_volume_A3": 13.8, "Bader_charge_e": -0.19}, "top_over_the_lowest_form_eV": {"r²SCAN": 3.19}}, {"hop": 3, "between_forms": ["C", "E"], "atoms_that_move_A": [["Rh", 2.19]], "Rh_at_the_top": {"height_A": -0.75, "neighbours_A": {"N": [2.27], "Si": [2.3], "La": [2.55], "Rh": [2.58, 2.64]}, "next_atom_beyond_those_A": 2.94, "Voronoi_volume_A3": 17.2, "Bader_charge_e": -0.4}, "top_over_its_two_ends_eV": {"r²SCAN": [1.23, 0.17]}, "top_over_the_lowest_form_eV": {"r²SCAN": 3.26}}], "lowest_route_along_[-101]": {"hops_in_a_repeat": 23, "repeat_A": {"[-101]": 6.72, "[1-21]": 11.64}, "highest_hop": 3, "migration_barrier_eV": {"r²SCAN": 3.26, "PBEsol": 3.12, "RPBE": 2.96}}, "lowest_route_along_[1-21]": {"hops_in_a_repeat": 23, "repeat_A": {"[-101]": 6.72, "[1-21]": 11.64}, "highest_hop": 3, "migration_barrier_eV": {"r²SCAN": 3.26, "PBEsol": 3.12, "RPBE": 2.96}}}, {"defect": "La as an interstitial, or on a site beside an interstitial Rh atom", "searched": {"PET-MAD": {"starts": 269, "forms": 134, "paths": 694}, "r²SCAN": {"forms": 23, "paths": 6, "further_tops_looked_at": 12}}, "forms": [{"form": "A", "La": {"height_A": -0.31, "neighbours_A": {"N": [2.61, 2.74, 2.75, 2.76], "Rh": [2.74, 2.75, 2.81, 2.83, 2.84, 2.97, 3.24, 3.28, 3.31], "Si": [3.19, 3.23, 3.26]}, "next_atom_beyond_those_A": 3.76, "Voronoi_volume_A3": 16.6, "from_the_nearest_Rh_site_A": 0.76, "Bader_charge_e": 1.57}, "Rh_atom_farthest_off_a_site": {"height_A": 0.99, "neighbours_A": {"N": [2.05, 2.19, 2.19]}, "next_atom_beyond_those_A": 2.45, "Voronoi_volume_A3": 14.1, "from_the_nearest_Rh_site_A": 2.41}, "La_to_that_A": 4.69, "host_atoms_well_off_their_sites": 2, "over_the_lowest_form_eV": {"r²SCAN": 0.0}}, {"form": "B", "La": {"height_A": -0.57, "neighbours_A": {"N": [2.33, 3.13], "Rh": [2.71, 2.77, 2.79, 2.86, 3.0, 3.09, 3.11, 3.12]}, "next_atom_beyond_those_A": 3.21, "Voronoi_volume_A3": 18.0, "from_the_nearest_Rh_site_A": 0.36, "Bader_charge_e": 1.52}, "Rh_atom_farthest_off_a_site": {"height_A": 0.41, "neighbours_A": {"N": [2.17, 2.28, 2.29], "Rh": [2.51, 2.55, 2.72], "Si": [2.62, 2.75]}, "next_atom_beyond_those_A": 2.85, "Voronoi_volume_A3": 14.2, "from_the_nearest_Rh_site_A": 1.55}, "La_to_that_A": 3.34, "host_atoms_well_off_their_sites": 3, "over_the_lowest_form_eV": {"r²SCAN": 2.11}}, {"form": "C", "La": {"height_A": -0.48, "neighbours_A": {"N": [2.38, 2.88], "Rh": [2.6, 2.65, 2.8, 2.95, 2.98]}, "next_atom_beyond_those_A": 3.12, "Voronoi_volume_A3": 17.4, "from_the_nearest_Rh_site_A": 0.65, "Bader_charge_e": 1.49}, "Rh_atom_farthest_off_a_site": {"height_A": 0.38, "neighbours_A": {"N": [2.18, 2.24, 2.42], "Si": [2.52], "Rh": [2.52, 2.56, 2.74, 2.76]}, "next_atom_beyond_those_A": 2.8, "Voronoi_volume_A3": 14.1, "from_the_nearest_Rh_site_A": 1.49}, "La_to_that_A": 4.47, "host_atoms_well_off_their_sites": 3, "over_the_lowest_form_eV": {"r²SCAN": 2.22}}], "lowest_form_over_the_lowest_state_of_La_here_eV": {"r²SCAN": 1.11, "PBEsol": 0.89, "RPBE": 1.07}, "main_hops": [{"hop": 1, "between_forms": ["C", "B"], "atoms_that_move_A": [["Rh", 2.85], ["Rh", 2.75], ["La", 2.07]], "La_at_the_top": {"height_A": -0.36, "neighbours_A": {"Rh": [2.46, 2.5, 2.86, 2.92], "N": [2.46, 2.74]}, "next_atom_beyond_those_A": 3.12, "Voronoi_volume_A3": 17.8, "Bader_charge_e": 1.5}, "top_over_its_two_ends_eV": {"r²SCAN": [3.14, 3.25]}, "top_over_the_lowest_form_eV": {"r²SCAN": 5.36}}], "lowest_route_along_[-101]": {"hops_in_a_repeat": 24, "repeat_A": {"[-101]": 13.44, "[1-21]": 0.0}, "highest_hop": 1, "migration_barrier_eV": {"r²SCAN": 5.36, "PBEsol": 5.92, "RPBE": 5.01}}, "lowest_route_along_[1-21]": {"hops_in_a_repeat": 24, "repeat_A": {"[-101]": 6.72, "[1-21]": 11.64}, "highest_hop": 1, "migration_barrier_eV": {"r²SCAN": 5.36, "PBEsol": 5.92, "RPBE": 5.01}}}], "result": {"in the perfect crystal": {"carried_in_r²SCAN_by": "La in place of Rh, with one Rh vacancy", "activation_energy_eV": {"r²SCAN": 2.7, "PBEsol": 3.06, "RPBE": 2.53}}, "along [-101]": {"carried_in_r²SCAN_by": "La in place of Rh, with one Rh vacancy", "activation_energy_eV": {"r²SCAN": 3.26, "PBEsol": 3.12, "RPBE": 2.96}}, "along [1-21]": {"carried_in_r²SCAN_by": "La in place of Rh, with one Rh vacancy", "activation_energy_eV": {"r²SCAN": 3.26, "PBEsol": 3.12, "RPBE": 2.96}}, "segregation_energy_eV_negative_if_bound": {"r²SCAN": -3.73, "PBEsol": -3.43, "RPBE": -3.33}, "easiest_top_over_the_lowest_state_in_the_perfect_crystal_eV": {"r²SCAN": -0.47, "PBEsol": -0.3, "RPBE": -0.37}, "easiest_direction_less_the_perfect_crystal_eV": {"r²SCAN": 0.56, "PBEsol": 0.07, "RPBE": 0.43}, "agreement": "The methods agree on the sign. In r²SCAN, PBEsol and RPBE the activation energy is higher along the interface. They span 0.49 eV, or 88% of the largest.", "with_the_segregation_energy_counted": {"about": "That difference plus the segregation energy is the change in the activation energy of the flux of La, while it's dilute and in equilibrium with the perfect crystal. A strongly bound one soon fills its sites, and then gains less.", "easiest_direction_less_the_perfect_crystal_eV": {"r²SCAN": -3.17, "PBEsol": -3.36, "RPBE": -2.9}, "agreement": "The methods agree on the sign. In r²SCAN, PBEsol and RPBE that flux has a lower activation energy along the interface. They span 0.46 eV, or 14% of the largest."}, "log10_rates": {"about": "The common logarithm of (kT/h) exp(−E/kT), per second, with that activation energy as E. The prefactor is assumed, and entropies and correlation are left out, so it may be off by a few powers of ten.", "at_100_C": {"easiest direction": {"r²SCAN": -31.1, "PBEsol": -29.2, "RPBE": -27.1, "spread": 4.0}, "perfect crystal": {"r²SCAN": -23.6, "PBEsol": -28.4, "RPBE": -21.3, "spread": 7.1}}, "at_400_C": {"easiest direction": {"r²SCAN": -11.3, "PBEsol": -10.2, "RPBE": -9.0, "spread": 2.3}, "perfect crystal": {"r²SCAN": -7.1, "PBEsol": -9.8, "RPBE": -5.8, "spread": 4.0}}}}, "structures": {"of": "La in place of Rh, with one Rh vacancy, at the interface, relaxed in r²SCAN", "cell_A": [[13.4368, 0.0, 0.0], [-6.7184, 11.6366, 0.0], [0.0, 0.0, 22.7301]], "interface_at_z_A": 11.37, "symbols": "Si Si Si N N N N Si Si Si N N N N Si Si Si N N N N Si Si Si N N N N Si Si Si N N N N Si Si Si N N N N Rh Rh Rh Rh Rh Rh Rh Rh Rh Rh Rh Rh Rh Rh Rh Rh Rh Rh Rh Rh Rh Rh Rh Rh Rh Si Si Si N N N N Si Si Si N N N N Si Si Si N N N N Si Si Si N N N N Si Si Si N N N N Si Si Si N N N N Si Si Si N N N N Si Si Si N N N N Si Si Si N N N N Si Si Si N N N N Si Si Si N N N N Si Si Si N N N N Si Si Si N N N N Si Si Si N N N N Si Si Si N N N N Si Si Si N N N N Si Si Si N N N N Si Si Si N N N N Rh Rh Rh Rh Rh Rh Rh Rh Rh Rh Rh Rh Rh Rh Rh Rh Rh Rh Rh Rh Rh Rh Rh Rh Rh Rh Rh Rh Rh Rh Rh Rh Rh Rh Rh Rh Rh Rh Rh Rh Rh Rh Rh Rh Rh Rh Rh Rh Rh Rh Rh Rh Rh Rh Rh Rh Rh Rh Rh Rh Rh Rh Rh Rh Rh Rh Rh Rh Rh Rh Rh Rh Rh Rh Rh Rh Rh Rh Rh Rh Rh Rh Rh Rh Rh Rh Rh Rh Rh Rh Rh Rh Rh Rh Rh Rh Rh Rh La", "lowest_form_A": [[5.54, 6.32, 21.01], [5.15, 9.35, 21.0], [2.75, 7.55, 20.96], [4.5, 7.74, 21.07], [11.21, 1.06, 20.9], [6.91, 1.42, 20.9], [2.03, 9.16, 20.9], [-1.2, 10.26, 21.0], [5.16, 1.6, 20.96], [-4.02, 11.43, 21.01], [-2.27, 11.63, 21.07], [4.49, 4.95, 20.89], [0.19, 5.29, 20.89], [2.04, 1.4, 20.89], [-1.2, 2.49, 20.96], [-1.53, 5.52, 21.01], [9.48, 3.67, 21.0], [-2.23, 3.91, 21.07], [-2.25, 8.87, 20.9], [6.88, 9.14, 20.9], [8.8, 5.27, 20.9], [7.87, 1.4, 22.33], [1.57, 10.0, 22.33], [10.71, 0.25, 22.33], [8.96, 0.0, 22.29], [2.17, 6.68, 22.28], [6.59, 6.1, 22.42], [4.6, 10.22, 22.42], [1.18, 5.32, 22.3], [1.52, 2.25, 22.3], [4.01, 4.08, 22.3], [2.24, 3.88, 22.2], [-4.73, 10.64, 22.42], [-0.17, 10.3, 22.42], [4.7, 2.54, 22.28], [7.78, 9.15, 22.37], [8.34, 6.04, 22.37], [-2.68, 8.09, 22.37], [-4.48, 7.76, 22.28], [9.01, 2.75, 22.42], [-0.16, 2.42, 22.28], [-1.86, 6.54, 22.42], [-5.71, 11.63, 1.37], [-0.47, 2.35, 1.54], [-1.8, 4.59, 1.66], [-3.11, 6.84, 1.65], [-4.36, 9.4, 1.65], [3.65, 0.03, 1.66], [2.27, 2.32, 1.72], [0.87, 4.64, 1.72], [-0.51, 6.89, 1.37], [-1.77, 9.26, 1.48], [-0.43, 11.61, 1.4], [4.92, 2.31, 1.54], [3.58, 4.69, 1.72], [2.26, 6.99, 1.54], [0.9, 9.22, 1.62], [8.96, 0.0, 1.68], [7.53, 2.38, 1.62], [6.22, 4.76, 1.37], [4.87, 7.02, 1.66], [3.6, 9.34, 1.4], [11.73, 0.05, 1.62], [10.27, 2.33, 1.4], [8.9, 4.66, 1.48], [7.47, 7.04, 1.65], [6.3, 9.36, 1.48], [5.57, 6.37, 12.31], [5.2, 9.53, 12.3], [2.78, 7.57, 12.36], [4.57, 7.86, 12.38], [11.15, 1.22, 12.38], [6.83, 1.35, 12.39], [2.09, 9.15, 12.36], [-1.22, 10.03, 12.35], [5.11, 1.54, 12.37], [-4.02, 11.39, 12.31], [-2.24, 11.5, 12.4], [4.46, 5.02, 12.28], [0.12, 5.29, 12.28], [2.08, 1.39, 12.28], [-1.24, 2.57, 12.35], [-1.6, 5.57, 12.33], [9.28, 3.76, 12.34], [11.06, 3.96, 12.38], [-2.29, 8.72, 12.34], [6.93, 9.34, 12.25], [8.66, 5.35, 12.32], [7.85, 1.45, 13.74], [1.54, 9.98, 13.74], [10.68, 0.26, 13.69], [8.91, 0.02, 13.61], [2.22, 6.7, 13.76], [6.48, 6.36, 13.78], [4.7, 10.31, 13.76], [1.18, 5.29, 13.67], [1.53, 2.3, 13.67], [3.95, 4.1, 13.67], [2.22, 3.9, 13.59], [-4.51, 10.61, 13.78], [-0.21, 10.13, 13.76], [4.65, 2.48, 13.76], [7.9, 9.22, 13.7], [8.2, 6.2, 13.73], [-2.8, 7.93, 13.75], [-4.54, 7.79, 13.7], [8.86, 2.87, 13.76], [-0.2, 2.5, 13.75], [-2.07, 6.36, 13.8], [5.48, 6.35, 15.2], [5.17, 9.39, 15.18], [2.71, 7.57, 15.19], [4.45, 7.78, 15.16], [11.17, 1.06, 15.18], [6.91, 1.44, 15.2], [2.01, 9.18, 15.2], [-1.23, 10.21, 15.19], [5.16, 1.63, 15.19], [-4.0, 11.47, 15.19], [4.47, 0.01, 15.16], [4.46, 4.92, 15.15], [0.21, 5.32, 15.15], [1.99, 1.44, 15.14], [-1.22, 2.47, 15.18], [-1.54, 5.49, 15.2], [9.42, 3.72, 15.19], [11.18, 3.89, 15.16], [-2.27, 8.8, 15.18], [6.92, 9.22, 15.16], [8.7, 5.32, 15.17], [7.91, 1.43, 16.62], [1.51, 10.04, 16.62], [10.69, 0.2, 16.61], [8.94, 0.01, 16.59], [2.21, 6.73, 16.62], [6.48, 6.33, 16.63], [4.7, 10.24, 16.63], [1.18, 5.3, 16.6], [1.52, 2.28, 16.59], [3.97, 4.08, 16.6], [2.22, 3.89, 16.58], [-4.51, 10.62, 16.63], [-0.24, 10.21, 16.63], [4.69, 2.48, 16.63], [7.9, 9.19, 16.6], [8.23, 6.16, 16.62], [-2.75, 7.96, 16.62], [-4.5, 7.77, 16.62], [8.93, 2.86, 16.63], [-0.24, 2.45, 16.62], [-2.02, 6.35, 16.64], [5.51, 6.35, 18.09], [5.18, 9.37, 18.08], [2.72, 7.57, 18.07], [4.47, 7.76, 18.09], [11.2, 1.03, 18.05], [6.93, 1.45, 18.06], [1.99, 9.18, 18.05], [-1.21, 10.23, 18.08], [5.17, 1.62, 18.07], [-4.0, 11.45, 18.08], [4.46, 0.01, 18.09], [4.49, 4.92, 18.04], [0.21, 5.33, 18.04], [1.99, 1.42, 18.04], [-1.21, 2.47, 18.06], [-1.54, 5.5, 18.09], [9.44, 3.7, 18.08], [-2.25, 3.89, 18.09], [-2.24, 8.8, 18.06], [6.92, 9.2, 18.05], [8.71, 5.3, 18.05], [7.92, 1.43, 19.49], [1.52, 10.04, 19.49], [10.7, 0.19, 19.48], [8.95, 0.0, 19.51], [2.23, 6.73, 19.49], [6.5, 6.32, 19.53], [4.69, 10.22, 19.53], [1.2, 5.31, 19.48], [1.52, 2.27, 19.48], [3.98, 4.07, 19.48], [2.23, 3.88, 19.49], [-4.51, 10.6, 19.53], [-0.23, 10.22, 19.52], [4.7, 2.46, 19.5], [7.9, 9.18, 19.49], [8.25, 6.15, 19.5], [-2.74, 7.96, 19.5], [-4.49, 7.76, 19.52], [8.96, 2.85, 19.52], [-0.23, 2.46, 19.49], [-2.01, 6.36, 19.54], [-4.46, 10.87, 3.79], [0.89, 1.53, 3.76], [-0.48, 3.83, 3.83], [-1.78, 6.19, 3.79], [-3.1, 8.52, 3.75], [-1.76, 10.86, 3.8], [3.64, 1.54, 3.82], [2.24, 3.87, 3.86], [0.88, 6.23, 3.76], [-0.45, 8.52, 3.8], [0.9, 10.85, 3.8], [6.3, 1.52, 3.68], [4.96, 3.87, 3.76], [3.57, 6.24, 3.82], [2.26, 8.56, 3.69], [3.6, 10.85, 3.79], [8.96, 1.56, 3.8], [7.61, 3.88, 3.8], [6.26, 6.2, 3.79], [4.92, 8.54, 3.79], [6.3, 10.86, 3.8], [11.62, 1.54, 3.69], [10.3, 3.85, 3.8], [8.93, 6.18, 3.75], [7.62, 8.56, 3.75], [-3.11, 10.08, 5.97], [2.24, 0.78, 5.95], [0.88, 3.1, 6.01], [-0.42, 5.43, 5.95], [-1.77, 7.75, 5.96], [-0.44, 10.09, 5.99], [4.96, 0.79, 5.97], [3.59, 3.08, 5.99], [2.26, 5.43, 6.0], [0.91, 7.76, 5.95], [2.24, 10.06, 5.94], [7.64, 0.78, 5.97], [6.28, 3.08, 5.97], [4.93, 5.4, 5.94], [3.58, 7.75, 5.96], [4.95, 10.06, 5.98], [10.34, 0.77, 5.92], [8.98, 3.1, 6.0], [7.62, 5.41, 5.97], [6.29, 7.75, 5.96], [-5.8, 10.09, 5.97], [13.0, 0.78, 5.96], [11.66, 3.07, 5.99], [10.3, 5.42, 5.97], [-4.46, 7.75, 5.89], [-1.78, 9.34, 8.19], [3.6, 0.02, 8.1], [2.24, 2.32, 8.15], [0.9, 4.66, 8.15], [-0.42, 7.0, 8.13], [0.88, 9.33, 8.17], [6.33, 0.03, 8.17], [4.92, 2.34, 8.22], [3.6, 4.64, 8.14], [2.24, 6.95, 8.24], [3.57, 9.25, 8.11], [9.03, -0.03, 8.1], [7.7, 2.31, 8.22], [6.29, 4.6, 8.13], [4.95, 6.91, 8.09], [6.29, 9.26, 8.17], [4.99, 11.61, 8.13], [10.34, 2.27, 8.19], [9.0, 4.63, 8.19], [7.67, 6.98, 8.14], [-4.45, 9.25, 8.14], [0.89, 0.0, 8.14], [-0.42, 2.32, 8.27], [-1.74, 4.65, 8.1], [-3.16, 6.99, 8.13], [-0.47, 8.6, 10.37], [-1.77, 11.0, 10.31], [3.52, 1.7, 10.5], [2.23, 3.88, 10.28], [0.81, 6.22, 10.51], [2.15, 8.54, 10.3], [6.21, 1.76, 10.3], [4.92, 3.99, 10.5], [3.44, 6.1, 10.51], [4.87, 8.3, 10.28], [3.84, 10.67, 10.22], [7.73, 3.85, 10.42], [6.38, 6.15, 10.2], [7.62, 8.47, 10.45], [6.42, 10.76, 10.54], [11.64, 1.37, 10.35], [10.45, 3.83, 10.29], [9.0, 6.19, 10.46], [-3.12, 8.56, 10.46], [-4.46, 10.81, 10.18], [0.93, 1.48, 10.51], [-0.31, 3.82, 10.5], [-1.81, 6.27, 10.19], [1.53, 11.52, 10.98]], "top_of_the_easiest_route_A": [[5.54, 6.32, 21.01], [5.15, 9.35, 21.0], [2.75, 7.55, 20.96], [4.5, 7.74, 21.07], [11.21, 1.06, 20.9], [6.91, 1.42, 20.9], [2.03, 9.16, 20.9], [-1.2, 10.26, 21.0], [5.16, 1.6, 20.96], [-4.02, 11.43, 21.01], [-2.27, 11.63, 21.07], [4.49, 4.95, 20.89], [0.19, 5.29, 20.89], [2.04, 1.4, 20.89], [-1.2, 2.49, 20.96], [-1.53, 5.52, 21.01], [9.48, 3.67, 21.0], [-2.23, 3.91, 21.07], [-2.25, 8.87, 20.9], [6.88, 9.14, 20.9], [8.8, 5.27, 20.9], [7.87, 1.4, 22.33], [1.57, 10.0, 22.33], [10.71, 0.25, 22.33], [8.96, 0.0, 22.29], [2.17, 6.68, 22.28], [6.59, 6.1, 22.42], [4.6, 10.22, 22.42], [1.18, 5.32, 22.3], [1.52, 2.25, 22.3], [4.01, 4.08, 22.3], [2.24, 3.88, 22.2], [-4.73, 10.64, 22.42], [-0.17, 10.3, 22.42], [4.7, 2.54, 22.28], [7.78, 9.15, 22.37], [8.34, 6.04, 22.37], [-2.68, 8.09, 22.37], [-4.48, 7.76, 22.28], [9.01, 2.75, 22.42], [-0.16, 2.42, 22.28], [-1.86, 6.54, 22.42], [-5.71, 11.63, 1.37], [-0.47, 2.35, 1.54], [-1.8, 4.59, 1.66], [-3.11, 6.84, 1.65], [-4.36, 9.4, 1.65], [3.65, 0.03, 1.66], [2.27, 2.32, 1.72], [0.87, 4.64, 1.72], [-0.51, 6.89, 1.37], [-1.77, 9.26, 1.48], [-0.43, 11.61, 1.4], [4.92, 2.31, 1.54], [3.58, 4.69, 1.72], [2.26, 6.99, 1.54], [0.9, 9.22, 1.62], [8.96, 0.0, 1.68], [7.53, 2.38, 1.62], [6.22, 4.76, 1.37], [4.87, 7.02, 1.66], [3.6, 9.34, 1.4], [11.73, 0.05, 1.62], [10.27, 2.33, 1.4], [8.9, 4.66, 1.48], [7.47, 7.04, 1.65], [6.3, 9.36, 1.48], [5.53, 6.32, 12.31], [5.16, 9.61, 12.28], [2.82, 7.51, 12.36], [4.61, 7.86, 12.38], [11.2, 1.18, 12.37], [6.71, 1.38, 12.4], [2.11, 9.06, 12.38], [-1.22, 10.07, 12.32], [5.02, 1.57, 12.36], [-4.12, 11.36, 12.29], [-2.33, 11.5, 12.3], [4.45, 4.97, 12.29], [0.12, 5.28, 12.28], [2.05, 1.38, 12.26], [-1.22, 2.55, 12.36], [-1.62, 5.56, 12.32], [9.29, 3.68, 12.33], [11.07, 3.93, 12.39], [-2.3, 8.77, 12.33], [6.89, 9.65, 12.39], [8.67, 5.28, 12.33], [7.83, 1.4, 13.68], [1.53, 10.01, 13.66], [10.64, 0.25, 13.69], [8.9, 0.01, 13.61], [2.24, 6.66, 13.76], [6.47, 6.33, 13.78], [4.62, 10.3, 13.78], [1.16, 5.28, 13.68], [1.53, 2.27, 13.67], [3.92, 4.08, 13.69], [2.2, 3.88, 13.6], [-4.48, 10.61, 13.82], [-0.23, 10.16, 13.73], [4.58, 2.47, 13.78], [7.84, 9.32, 13.78], [8.19, 6.16, 13.73], [-2.83, 7.96, 13.72], [-4.61, 7.82, 13.59], [8.85, 2.83, 13.76], [-0.21, 2.49, 13.77], [-2.11, 6.37, 13.78], [5.47, 6.35, 15.2], [5.12, 9.4, 15.18], [2.69, 7.58, 15.18], [4.44, 7.78, 15.16], [11.15, 1.06, 15.17], [6.9, 1.44, 15.17], [1.97, 9.18, 15.16], [-1.23, 10.21, 15.17], [5.16, 1.62, 15.19], [-3.98, 11.48, 15.21], [4.48, 0.01, 15.16], [4.46, 4.91, 15.16], [0.19, 5.33, 15.15], [1.99, 1.43, 15.16], [-1.23, 2.46, 15.18], [-1.57, 5.5, 15.19], [9.41, 3.69, 15.18], [11.16, 3.88, 15.15], [-2.29, 8.8, 15.17], [6.88, 9.23, 15.21], [8.7, 5.31, 15.17], [7.89, 1.43, 16.6], [1.5, 10.03, 16.59], [10.67, 0.2, 16.6], [8.93, 0.01, 16.59], [2.2, 6.74, 16.62], [6.46, 6.33, 16.63], [4.67, 10.24, 16.64], [1.17, 5.31, 16.59], [1.51, 2.28, 16.6], [3.96, 4.08, 16.6], [2.21, 3.89, 16.58], [-4.51, 10.62, 16.64], [-0.25, 10.2, 16.62], [4.69, 2.48, 16.63], [7.89, 9.2, 16.63], [8.22, 6.16, 16.62], [-2.76, 7.96, 16.61], [-4.51, 7.77, 16.59], [8.92, 2.86, 16.63], [-0.25, 2.45, 16.62], [-2.03, 6.35, 16.64], [5.5, 6.35, 18.09], [5.16, 9.38, 18.08], [2.71, 7.58, 18.06], [4.46, 7.76, 18.09], [11.19, 1.03, 18.05], [6.92, 1.45, 18.05], [1.98, 9.18, 18.04], [-1.22, 10.22, 18.07], [5.17, 1.62, 18.07], [-4.0, 11.45, 18.09], [4.46, 0.01, 18.09], [4.48, 4.92, 18.04], [0.2, 5.33, 18.04], [1.99, 1.42, 18.04], [-1.22, 2.47, 18.06], [-1.55, 5.5, 18.09], [9.43, 3.7, 18.07], [-2.26, 3.89, 18.09], [-2.24, 8.8, 18.05], [6.92, 9.21, 18.07], [8.7, 5.3, 18.05], [7.92, 1.43, 19.48], [1.52, 10.03, 19.48], [10.7, 0.19, 19.48], [8.95, 0.0, 19.51], [2.23, 6.73, 19.49], [6.5, 6.32, 19.53], [4.69, 10.22, 19.53], [1.19, 5.31, 19.47], [1.52, 2.27, 19.48], [3.98, 4.07, 19.48], [2.23, 3.88, 19.49], [-4.51, 10.6, 19.54], [-0.23, 10.22, 19.52], [4.7, 2.46, 19.5], [7.9, 9.18, 19.5], [8.25, 6.15, 19.5], [-2.74, 7.96, 19.5], [-4.49, 7.76, 19.51], [8.95, 2.85, 19.52], [-0.23, 2.46, 19.49], [-2.02, 6.36, 19.54], [-4.46, 10.87, 3.8], [0.9, 1.53, 3.76], [-0.46, 3.83, 3.82], [-1.77, 6.19, 3.79], [-3.09, 8.51, 3.75], [-1.77, 10.86, 3.8], [3.63, 1.55, 3.83], [2.26, 3.87, 3.87], [0.9, 6.22, 3.76], [-0.44, 8.51, 3.79], [0.9, 10.84, 3.78], [6.29, 1.52, 3.7], [4.96, 3.87, 3.75], [3.57, 6.24, 3.82], [2.26, 8.55, 3.68], [3.62, 10.85, 3.79], [8.98, 1.55, 3.79], [7.62, 3.88, 3.8], [6.27, 6.2, 3.8], [4.93, 8.54, 3.79], [6.3, 10.86, 3.81], [11.64, 1.55, 3.69], [10.31, 3.85, 3.79], [8.94, 6.19, 3.76], [7.63, 8.57, 3.76], [-3.11, 10.08, 5.96], [2.25, 0.78, 5.97], [0.9, 3.1, 6.01], [-0.41, 5.43, 5.95], [-1.77, 7.74, 5.97], [-0.43, 10.08, 5.96], [4.97, 0.77, 5.99], [3.61, 3.07, 6.01], [2.27, 5.44, 6.01], [0.93, 7.76, 5.96], [2.25, 10.07, 5.94], [7.64, 0.77, 5.94], [6.29, 3.06, 5.95], [4.94, 5.4, 5.94], [3.59, 7.77, 5.98], [4.96, 10.07, 5.97], [10.34, 0.75, 5.94], [8.99, 3.08, 5.97], [7.63, 5.4, 5.94], [6.3, 7.76, 5.96], [-5.79, 10.09, 6.02], [13.01, 0.76, 5.99], [11.66, 3.06, 5.98], [10.31, 5.42, 5.96], [-4.46, 7.76, 5.92], [-1.78, 9.34, 8.15], [3.57, 0.01, 8.15], [2.26, 2.32, 8.16], [0.93, 4.66, 8.16], [-0.4, 6.99, 8.11], [0.9, 9.31, 8.13], [6.32, 0.02, 8.14], [4.96, 2.32, 8.26], [3.62, 4.64, 8.15], [2.26, 6.96, 8.26], [3.62, 9.29, 8.17], [9.02, -0.02, 8.12], [7.69, 2.32, 8.18], [6.31, 4.58, 8.09], [4.96, 6.94, 8.09], [6.3, 9.28, 8.22], [4.98, 11.56, 8.17], [10.37, 2.28, 8.14], [9.01, 4.62, 8.13], [7.64, 6.95, 8.06], [-4.46, 9.33, 8.2], [0.92, -0.0, 8.2], [-0.4, 2.32, 8.27], [-1.73, 4.65, 8.09], [-3.16, 7.0, 8.14], [-0.37, 8.57, 10.35], [-1.76, 10.99, 10.26], [3.6, 1.67, 10.44], [2.28, 3.86, 10.3], [0.85, 6.22, 10.52], [2.17, 8.59, 10.35], [0.96, 10.87, 10.29], [6.45, 1.54, 10.37], [5.0, 3.87, 10.55], [3.5, 6.06, 10.53], [4.83, 8.34, 10.28], [3.74, 10.75, 10.42], [9.09, 1.49, 10.32], [7.7, 3.8, 10.41], [6.27, 6.08, 10.16], [11.74, 1.36, 10.34], [10.54, 3.74, 10.31], [9.13, 5.94, 10.41], [-2.96, 8.58, 10.39], [-5.51, 10.62, 10.62], [0.98, 1.55, 10.46], [-0.26, 3.85, 10.53], [-1.75, 6.25, 10.17], [7.92, 8.09, 10.92]]}, "notes_on_the_results": {"doubts": ["For La as an interstitial, or on a site beside an interstitial Rh atom, at the interface: it probably lies lower just beyond the searched zone, so it may not stay at the interface."]}, "run_times": ["search for forms and paths on the learned potential PET-MAD, 22 runs (107 to 294 atoms): 3 to 4,292 s each on 8 vCPUs (AMD EPYC, AMD EPYC 9755, Intel Xeon).", "search for forms and paths on the learned potential PET-MAD, 3 runs (292 to 294 atoms): 74 to 32,123 s each on 16 vCPUs (AMD EPYC, AMD EPYC 9755).", "force constants on the learned potential PET-MAD, from which DFT's optimiser starts, 19 runs (292 to 294 atoms): 92 to 868 s each on 8 vCPUs (AMD EPYC, AMD EPYC 9755, Intel Xeon).", "r²SCAN relaxations of forms, paths and saddles in the DFT code, 20 runs (292 to 294 atoms): 20 to 400 s each on one H100.", "r²SCAN single point, with a search for lower electronic states, in the DFT code, 18 runs (107 to 294 atoms): 37 to 140 s each on one H100.", "PBEsol stresses of the perfect crystal, for its lattice, in the DFT code (1 atoms): 6 s on 16 vCPUs (AMD EPYC).", "PBEsol single point, with a search for lower electronic states, in the DFT code, 9 runs (107 to 294 atoms): 25 to 57 s each on one H100.", "RPBE stresses of the perfect crystal, for its lattice, in the DFT code (1 atoms): 5 s on 16 vCPUs (AMD EPYC).", "RPBE single point, with a search for lower electronic states, in the DFT code, 9 runs (107 to 294 atoms): 25 to 60 s each on one H100.", "r²SCAN single point, with a search for lower electronic states, in the DFT code (293 atoms): 112 s on one H200.", "PBEsol single point, with a search for lower electronic states, in the DFT code, 2 runs (108 to 293 atoms): 21 to 47 s each on one H200.", "RPBE single point, with a search for lower electronic states, in the DFT code, 2 runs (108 to 293 atoms): 22 to 56 s each on one H200.", "r²SCAN relaxations of forms, paths and saddles in the DFT code, 4 runs (107 to 108 atoms): 438 to 1,042 s each on 8 vCPUs (AMD EPYC 9755)."]}